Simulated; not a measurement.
{"guest": "F", "face": "Al₃Sc(111)", "about": "F on the face and between the atoms under it. That bears on whether it gathers at the face of a growing film of Al3Sc, or is buried in it. The face was cut from the crystal with a = 4.09 Å, with Al and Sc outermost.", "coverage": "1 F atom in the cell, or 1.1 on each nm²", "method": "Plane-wave PAW DFT in VASP 6.6.1, with its usual datasets at 450 eV. rev-vdW-DF2 made the structures, from the proposals of the learned potential PET-MAD. RPBE, BEEF-vdW and r²SCAN+rVV10 are single points on those, with all lengths scaled to each one's own lattice. The face is an ideal one, in a small cell with no other defect, and energies are electronic unless they say otherwise. The slab is Al54Sc18, 12.0 Å thick with its lowest 24 atoms held, in a cell of 0.87 nm² by 25.3 Å. Its k-mesh is 2×2 shifted for structures and 4×4 shifted for energies, which are extrapolated from a Gaussian smearing of 0.2 eV, and have a dipole correction. The slab's runs have no spin, and each state was tested for a magnet from one start in rev-vdW-DF2. Against rev-vdW-DF2's, lengths are +1.1% in RPBE, +0.1% in BEEF-vdW, -0.3% in r²SCAN+rVV10. A depth is measured from the surface that a ball of radius 4 Å traces as it rolls over the film's nuclei. An atom is on the face where that is negative, shallow down to 2.15 Å, and deep from there to 4.3 Å.", "search": "PET-MAD relaxed 191 starts of the atom, on the face and under it, and found 18 minima that leave the other atoms on their sites. DFT relaxed the lowest few of each zone, and also started in up to three shallow holes where PET-MAD has no minimum. A zone's state is the lowest that ended there. Any structure in which whole planes of the film had slid was set aside, even if lower, since these values are for the unfaulted film. PET-MAD then tried 34 bands between near minima, and 48 pushes of the atom. A top is the highest saddle that DFT converged on the lowest route that was found between two states, and was followed down on both sides. A route may begin at any site on the face whose depth is less than −0.8 Å, since moves along the face are taken to be easier. A lower state or route may exist, and a hop this near the face needn't have the bulk's barrier. Last, as a test, each buried state with a film atom over 0.6 Å off its clean site was shaken at random, by about 0.08 Å an atom, and relaxed again. One such shake can miss an unstable state.", "known_errors": ["Our check against measurements, mostly quoted ones, had only lone atoms in pure metals, with no halogen and only two on a lattice site. It added the interstitials' zero-point energies. For the deepest H's energy against the enthalpy of solution in the bulk, in 14 cases (H), rev-vdW-DF2 was off by a mean 0.11 eV (24% of their mean size), and by 21% in the changes between them, which met our mark. The first figure is 42% in RPBE, 52% in BEEF-vdW and 23% in r²SCAN+rVV10. For the face's state against the deepest, beside the enthalpy of segregation, in 15 cases (C, S, Si and H), rev-vdW-DF2 was off by a mean 0.29 eV (23% of their mean size), and by 56% in the changes between them, which missed our mark. The first figure is 25% in RPBE, 25% in BEEF-vdW and 30% in r²SCAN+rVV10. Those on a lattice site were off by 0.70 eV (50%) and 0.75 eV (79%), against measurements that we had marked beforehand as weak.", "For the barriers against measured ones, most of which are of diffusion in the bulk and were set beside the inner hop's, in 15 cases (C, H, N and O), rev-vdW-DF2 was off by a mean 0.24 eV (18% of their mean size), and by 34% in the changes between them, which missed our mark. The first figure is 17% in RPBE, 19% in BEEF-vdW and 19% in r²SCAN+rVV10.", "In random samples, the differences between a case's states and tops moved by a mean 0.01 eV (1% of their mean size) and at most 0.10 eV, in 174 cases, with two more k-points each way in rev-vdW-DF2. Lone atoms' formation energies then moved by a mean 0.01 eV (1% of their mean size) and at most 0.14 eV, in 171 cases. The Bader charges' grid wasn't tested.", "Our DFT code, a second code with its own datasets, differed on the energies between states and tops by a mean 0.02 eV (1% of their mean size) and at most 0.14 eV, in 122 cases, and in r²SCAN+rVV10 by a mean 0.02 eV (1% of their mean size) and at most 0.15 eV, in 122 cases. It didn't repeat the formation energies.", "On lattice sites, a larger slab moved those differences in rev-vdW-DF2 by a mean 0.11 eV (13% of their mean size) and at most 0.53 eV, in 18 cases, and the formation energies by a mean 0.09 eV (5% of their mean size) and at most 0.59 eV, in 20 cases.", "Between the atoms, a larger slab moved those differences in rev-vdW-DF2 by a mean 0.08 eV (4% of their mean size) and at most 0.37 eV, in 9 cases, and the formation energies by a mean 0.05 eV (4% of their mean size) and at most 0.20 eV, in 9 cases.", "With three times the starts, on the same potential, 1 of 119 states and 1 of 15 tops were new or over 0.05 eV lower."], "states": {"on the face": {"formation_energy_eV": {"from": "HF less ½ H2, in the gas", "rev-vdW-DF2": -1.8, "RPBE": -1.49, "BEEF-vdW": -1.78, "r²SCAN+rVV10": -1.93, "range": "0.44 eV, 25% of their mean size", "signs": "agree"}, "in_rev-vdW-DF2": {"depth_Å": -1.59, "height_over_the_clean_face's_outermost_atoms_Å": 1.24, "nearest_neighbours_Å": {"Al": [1.84], "Sc": [2.13]}, "bader_charge_e": -0.9, "largest_move_of_a_film_atom_Å": 0.27, "strain_energy_of_the_film_without_its_guests_on_the_structures_mesh_eV": 0.24, "wavenumbers_cm-1": "110 259 369", "it_and_its_neighbours_Å": "F 0.00 0.00 1.24; Al 1.28 -0.45 -0.01; Sc -1.31 1.00 -0.12"}}, "shallow": {"formation_energy_eV": {"from": "HF less ½ H2, in the gas", "rev-vdW-DF2": 0.04, "RPBE": 0.57, "BEEF-vdW": 0.25, "r²SCAN+rVV10": 0.11, "range": "0.53 eV, 219% of their mean size", "signs": "agree"}, "energy_over_that_on_the_face_eV": {"rev-vdW-DF2": 1.84, "RPBE": 2.06, "BEEF-vdW": 2.02, "r²SCAN+rVV10": 2.04, "range": "0.22 eV, 11% of their mean size", "signs": "agree"}, "in_rev-vdW-DF2": {"depth_Å": 1.33, "height_over_the_clean_face's_outermost_atoms_Å": -1.26, "nearest_neighbours_Å": {"Al": [1.94, 2.02], "Sc": [2.28]}, "bader_charge_e": -1.05, "largest_move_of_a_film_atom_Å": 0.66, "strain_energy_of_the_film_without_its_guests_on_the_structures_mesh_eV": 0.66, "wavenumbers_cm-1": "138 209 267", "it_and_its_neighbours_Å": "F 0.00 0.00 -1.26; Al -0.47 1.17 -2.74; Al 0.49 -0.43 0.65; Sc -0.38 -1.84 -2.54"}}, "deep": {"formation_energy_eV": {"from": "HF less ½ H2, in the gas", "rev-vdW-DF2": 0.33, "RPBE": 0.8, "BEEF-vdW": 0.55, "r²SCAN+rVV10": 0.38, "range": "0.47 eV, 91% of their mean size", "signs": "agree"}, "energy_over_that_on_the_face_eV": {"rev-vdW-DF2": 2.13, "RPBE": 2.29, "BEEF-vdW": 2.33, "r²SCAN+rVV10": 2.31, "range": "0.20 eV, 9% of their mean size", "signs": "agree"}, "in_rev-vdW-DF2": {"depth_Å": 2.9, "height_over_the_clean_face's_outermost_atoms_Å": -3.22, "nearest_neighbours_Å": {"Al": [1.96, 2.03, 2.03], "Sc": [2.2]}, "bader_charge_e": -1.11, "largest_move_of_a_film_atom_Å": 0.36, "strain_energy_of_the_film_without_its_guests_on_the_structures_mesh_eV": 0.69, "wavenumbers_cm-1": "189 244 282", "it_and_its_neighbours_Å": "F 0.00 0.00 -3.22; Al 0.20 -0.34 -5.14; Al 1.17 1.33 -2.23; Al -1.74 -0.35 -2.22; Sc 1.03 -1.79 -2.48"}}}, "barriers": {"rates": "By transition-state theory for one atom, at kT/h over the highest in free energy of the top and the two states, with no tunnelling or count of equivalent paths. Only that atom vibrates, harmonically and as in rev-vdW-DF2, with modes under 50 cm⁻¹ raised to that. At a top it has the two modes across its own motion.", "°C": [200, 300, 400], "from the face to the shallow state": {"route": "PET-MAD's route has 1 saddle. DFT tried the tops of 2 routes.", "inward": {"barrier_eV": {"rev-vdW-DF2": 1.93, "RPBE": 2.14, "BEEF-vdW": 2.12, "r²SCAN+rVV10": 2.15, "range": "0.22 eV, 11% of their mean size"}, "rev-vdW-DF2_zero_point_change_to_the_top_eV": -0.01, "rev-vdW-DF2_prefactor_at_300_°C_per_s": "3.9e+12", "log10_rate_constant_per_s": {"rev-vdW-DF2": [-7.8, -4.3, -1.7], "RPBE": [-10.0, -6.1, -3.3], "BEEF-vdW": [-9.8, -5.9, -3.1], "r²SCAN+rVV10": [-10.2, -6.2, -3.4], "range": [2.4, 1.9, 1.7]}}, "outward": {"barrier_eV": {"rev-vdW-DF2": 0.09, "RPBE": 0.08, "BEEF-vdW": 0.09, "r²SCAN+rVV10": 0.11, "range": "0.03 eV, of values near zero"}, "rev-vdW-DF2_zero_point_change_to_the_top_eV": -0.01, "rev-vdW-DF2_prefactor_at_300_°C_per_s": "3.2e+12", "log10_rate_constant_per_s": {"rev-vdW-DF2": [11.6, 11.8, 11.9], "RPBE": [11.7, 11.9, 12.0], "BEEF-vdW": [11.6, 11.8, 11.9], "r²SCAN+rVV10": [11.4, 11.6, 11.7], "range": [0.3, 0.3, 0.3]}}, "top_in_rev-vdW-DF2": {"depth_Å": 0.88, "height_over_the_clean_face's_outermost_atoms_Å": -0.94, "nearest_neighbours_Å": {"Al": [1.94, 2.0], "Sc": [2.24]}, "bader_charge_e": -1.06, "largest_move_of_a_film_atom_Å": 0.69, "strain_energy_of_the_film_without_its_guests_on_the_structures_mesh_eV": 0.74, "wavenumbers_cm-1": "246 252", "it_and_its_neighbours_Å": "F 0.00 0.00 -0.94; Al -0.47 0.63 -2.71; Al 0.43 -1.16 0.63; Sc -2.02 0.55 -0.17"}, "minima_on_its_two_sides_in_rev-vdW-DF2": {"outer": {"is": "on the face", "depth_Å": -1.58, "eV_against_the_top_on_the_structures_mesh": -1.91}, "inner": {"is": "shallow", "depth_Å": 1.32, "eV_against_the_top_on_the_structures_mesh": -0.08}}}, "from the shallow state to the deep state": {"route": "PET-MAD's route has 2 saddles, of which DFT tried the highest 2. DFT tried the tops of 2 routes.", "inward": {"barrier_eV": {"rev-vdW-DF2": 0.43, "RPBE": 0.35, "BEEF-vdW": 0.43, "r²SCAN+rVV10": 0.38, "range": "0.08 eV, 20% of their mean size"}, "rev-vdW-DF2_zero_point_change_to_the_top_eV": 0.0, "rev-vdW-DF2_prefactor_at_300_°C_per_s": "2.4e+12", "log10_rate_constant_per_s": {"rev-vdW-DF2": [7.8, 8.6, 9.2], "RPBE": [8.6, 9.3, 9.8], "BEEF-vdW": [7.8, 8.6, 9.2], "r²SCAN+rVV10": [8.4, 9.1, 9.6], "range": [0.8, 0.7, 0.6]}}, "outward": {"barrier_eV": {"rev-vdW-DF2": 0.13, "RPBE": 0.12, "BEEF-vdW": 0.13, "r²SCAN+rVV10": 0.11, "range": "0.02 eV, 16% of their mean size"}, "rev-vdW-DF2_zero_point_change_to_the_top_eV": -0.01, "rev-vdW-DF2_prefactor_at_300_°C_per_s": "3.7e+12", "log10_rate_constant_per_s": {"rev-vdW-DF2": [11.2, 11.5, 11.6], "RPBE": [11.4, 11.6, 11.8], "BEEF-vdW": [11.3, 11.5, 11.7], "r²SCAN+rVV10": [11.5, 11.7, 11.8], "range": [0.3, 0.2, 0.2]}}, "top_in_rev-vdW-DF2": {"depth_Å": 2.33, "height_over_the_clean_face's_outermost_atoms_Å": -2.69, "nearest_neighbours_Å": {"Al": [1.89, 1.9], "Sc": [2.2]}, "bader_charge_e": -1.08, "largest_move_of_a_film_atom_Å": 0.42, "strain_energy_of_the_film_without_its_guests_on_the_structures_mesh_eV": 0.79, "wavenumbers_cm-1": "267 351", "it_and_its_neighbours_Å": "F 0.00 0.00 -2.69; Al 0.37 1.81 -2.30; Al 0.36 -1.82 -2.28; Sc -2.19 -0.01 -2.54"}, "minima_on_its_two_sides_in_rev-vdW-DF2": {"outer": {"is": "shallow", "depth_Å": 1.71, "eV_against_the_top_on_the_structures_mesh": -0.15}, "inner": {"is": "deep", "depth_Å": 2.9, "eV_against_the_top_on_the_structures_mesh": -0.13}}}}, "run_times": ["rev-vdW-DF2 single points on a crystal at several volumes in VASP (4 atoms): 396 s on 16 vCPUs (AMD EPYC).", "RPBE single points on a crystal at several volumes in VASP (4 atoms): 30 s on 16 vCPUs (AMD EPYC).", "BEEF-vdW single points on a crystal at several volumes in VASP (4 atoms): 408 s on 16 vCPUs (AMD EPYC).", "r²SCAN+rVV10 single points on a crystal at several volumes in VASP (4 atoms): 170 s on 16 vCPUs (AMD EPYC).", "a search with the learned potential PET-MAD, 6 runs (72 to 73 atoms): 18 to 1,783 s each on 16 vCPUs (AMD EPYC, Intel Xeon).", "rev-vdW-DF2 relaxation of a slab in VASP, with the learned potential PET-MAD choosing the steps, 17 runs (72 to 73 atoms): 221 to 1,206 s each on 16 vCPUs (AMD EPYC, Intel Xeon).", "rev-vdW-DF2 single point on a slab in VASP, with Bader's charges by critic2, 9 runs (72 to 73 atoms): 452 to 963 s each on 16 vCPUs (AMD EPYC).", "RPBE, BEEF-vdW and r²SCAN+rVV10 single points on a slab in VASP, 6 runs (72 to 73 atoms): 2,410 to 3,556 s each on 16 vCPUs (AMD EPYC, Intel Xeon).", "rev-vdW-DF2 test for spin in VASP (72 atoms): 769 s on 16 vCPUs (AMD EPYC).", "rev-vdW-DF2 test for spin, force constants of a guest, and single point without it in VASP, 5 runs (73 atoms): 1,276 to 2,173 s each on 16 vCPUs (AMD EPYC, Intel Xeon).", "rev-vdW-DF2 search for a saddle in VASP, with the learned potential PET-MAD choosing the steps, 5 runs (73 atoms): 665 to 1,245 s each on 16 vCPUs (AMD EPYC, Intel Xeon).", "rev-vdW-DF2 relaxations from a saddle's two sides in VASP, with the learned potential PET-MAD choosing the steps, 2 runs (73 atoms): 845 to 1,097 s each on 16 vCPUs (AMD EPYC).", "rev-vdW-DF2 band between two minima in VASP, with the learned potential PET-MAD choosing the steps (73 atoms): 4,055 s on 32 vCPUs (AMD EPYC).", "rev-vdW-DF2 relaxation of a molecule, and its single points in four functionals, in VASP, 2 runs (2 atoms): 132 to 278 s each on 16 vCPUs (AMD EPYC, Intel Xeon)."]}